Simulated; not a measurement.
{"what": "Decomposition of CH3C(CH2)NCH2 in the gas", "formula": "C4H7N", "about": "The first step by which one uncharged molecule falls into two, in the gas, which competes with atomic layer deposition. Routes of several steps, chains of radicals, reactions between molecules and those on surfaces weren't searched, and any of them can be far faster. The molecule is a precursor, a co-reactant or a possible by-product of a cycle that deposits a conductor, and may never have been made. Formulas show which atoms are joined, and no multiple bonds.", "method": {"program": "The DFT code, in Gaussian basis sets, with all electrons and scalar relativity (X2C), but for the values that are marked as in plane waves.", "search": "The learned potential OrbMol-v2 searched each species' shapes, conformers and spins. It also ranked the breaking of every bond outside a ring, and the usual eliminations, in which an atom or group moves through a ring of up to six to another that then leaves. It sought the saddles of up to six with low products. DFT followed the loss of each ligand from a metal, and what the potential found likeliest of the rest. Retro-ene steps, those that break two bonds of a ring, and most within one alkyl group weren't searched.", "structures": "The lowest few forms of each low spin, and the saddles, were relaxed in PBE0-D3(BJ), which also gave the harmonic vibrations. That used x2c-TZVPPall on C and H, and the energies' basis on other atoms.", "energies": "Single points on those structures, each with a search for lower electronic states, in x2c-TZVPPall (quadruple zeta from K on) with added diffuse functions, and with no counterpoise correction. Open shells are unrestricted, and so is a singlet where that lowers it. Each species has the spin that is lowest in ωB97M-V, which is the main method, and a saddle has the molecule's. ωB97M(2) is a double hybrid, which can fail badly for a partly filled d shell.", "CCSD(T)": "On restricted Hartree–Fock orbitals, in x2c-TZVPPall, plus MP2's change on going to x2c-QZVPPall with added diffuse functions. Hf to Hg instead have cc-pwCVTZ-PP and cc-pwCVQZ-PP, with core potentials. The valence is correlated, with any shells just under it. It isn't extrapolated to a complete basis.", "plane_waves": "Four functionals that are used on metals' surfaces are shown for comparison, and enter no rate. They are PAW single points on the same structures and spins, with 10 Å or more between periodic images, and cutoffs centred on 510 or 570 eV. RPBE has no dispersion, and optB88-vdW is close kin to rev-vdW-DF2, so their agreement shows little.", "thermal_terms": "An ideal gas of rigid rotors with unscaled harmonic vibrations, in one conformer. The entropy of modes under about 100 cm⁻¹ is damped by Grimme's formula. All the methods share these terms, and the spin–orbit shift.", "charges_and_bond_orders": "Intrinsic charges come from the DFT code's own form of intrinsic atomic orbitals, and bond orders are Wiberg–Mayer indices in similar orbitals.", "rates": "A channel with a saddle has transition-state theory's rate, with no tunnelling. One without is a rough ceiling, as no path was calculated: the equilibrium constant, times the rate at which its products would rejoin at every collision of hard spheres 5 Å across. That ceiling and kT/h cap every channel. A barrier to rejoining, a change of spin or the need to line up can make the real rate lower by powers of ten. Each is then slowed to 100 Pa of N2 by Lindemann and Hinshelwood's formula, with strong collisions and harmonic states. They're forward rates alone, and an error of 10 kJ/mol changes one 8-fold at 300 °C. The shared entropies' error can be tenfold too, and isn't in the spread."}, "check_against_measurements": "On 36 measured main-group bond enthalpies (nearly all to H, halogens or alkyls, and none of them to Ga or In), ωB97M-V is off by a mean of 10 kJ/mol (3.1%), and passes the marks that were set beforehand. Those had too few cases like this molecule's fastest channel to check it. Against 5 measured rates of silanes' and aluminium alkyls' eliminations at high pressure, the rates were off by a mean factor of 18.1 in ωB97M-V, 19.8 in PBE0-D3(BJ) and 86.0 in r²SCAN-D4. As free-energy barriers, in ωB97M-V, 8 differences between them of over 0.2 eV (0.68 on average) were 29% off, and 100% had the right sign. So ωB97M-V missed our pass mark (tenfold, with differences under 50% off and 85% right in sign). No transition metal's rate was checked, nor the slowing at low pressure.", "searched": {"starts_of_the_molecule": 32, "channels_ranked_by_the_learned_potential": 9, "saddles_sought": 2, "saddles_that_it_found": 0}, "doubts": ["A molecule with a ring or a multiple bond often falls apart fastest by a shift of hydrogen, a retro-ene step or its ring's opening, which the total lacks.", "Some of these results are doubtful; see the notes after them."], "channels": [{"reaction": "CH3C(CH2)NCH2 → CH3CCH2 + CH2N", "how": "a covalent bond breaks", "products_less_the_molecule": {"enthalpy_at_298_K_kJ_per_mol": {"ωB97M-V": 355.8, "PBE0-D3(BJ)": 347.6, "r²SCAN-D4": 325.2, "ωB97M(2)": 362.5, "CCSD(T)": 354.1}, "agreement": "They agree on its sign, and span 37 kJ/mol, or 10% of ωB97M-V's.", "the_same_in_plane_waves": {"rev-vdW-DF2": 351.2, "r²SCAN+rVV10": 327.6, "optB88-vdW": 342.7, "RPBE": 309.4}, "PBE0-D3(BJ)_entropy_at_298_K_and_1_bar_J_per_mol_K": 180}, "ceiling_on_the_forward_rate_at_300_°C": {"log10_per_s_in_100_Pa_of_N2": {"ωB97M-V": -13.0, "PBE0-D3(BJ)": -12.3, "r²SCAN-D4": -10.3, "ωB97M(2)": -13.6, "CCSD(T)": -12.9}, "in_ωB97M-V": {"at_high_pressure": {"log10_per_s": -13.0, "Arrhenius_energy_kJ_per_mol": 354, "log10_of_the_prefactor_per_s": 19.3}, "log10_of_the_share_of_10_Pa_of_this_reactant_that_this_step_alone_would_split_at_equilibrium": -9.5}}}, {"reaction": "CH3C(CH2)NCH2 → CH2CNCH2 + CH3", "how": "a covalent bond breaks", "products_less_the_molecule": {"enthalpy_at_298_K_kJ_per_mol": {"ωB97M-V": 365.0, "PBE0-D3(BJ)": 346.3, "r²SCAN-D4": 315.2, "ωB97M(2)": 376.0, "CCSD(T)": 371.9}, "agreement": "They agree on its sign, and span 61 kJ/mol, or 17% of ωB97M-V's.", "the_same_in_plane_waves": {"rev-vdW-DF2": 344.5, "r²SCAN+rVV10": 317.6, "optB88-vdW": 337.6, "RPBE": 307.3}, "PBE0-D3(BJ)_entropy_at_298_K_and_1_bar_J_per_mol_K": 168}, "ceiling_on_the_forward_rate_at_300_°C": {"log10_per_s_in_100_Pa_of_N2": {"ωB97M-V": -14.3, "PBE0-D3(BJ)": -12.6, "r²SCAN-D4": -9.7, "ωB97M(2)": -15.3, "CCSD(T)": -14.9}, "in_ωB97M-V": {"at_high_pressure": {"log10_per_s": -14.3, "Arrhenius_energy_kJ_per_mol": 367, "log10_of_the_prefactor_per_s": 19.2}, "log10_of_the_share_of_10_Pa_of_this_reactant_that_this_step_alone_would_split_at_equilibrium": -10.1}}}, {"reaction": "CH3C(CH2)NCH2 → CH2CCH2 + CH2NH", "how": "an elimination", "products_less_the_molecule": {"enthalpy_at_298_K_kJ_per_mol": {"ωB97M-V": 141.3, "PBE0-D3(BJ)": 156.1, "r²SCAN-D4": 147.8, "ωB97M(2)": 148.1, "CCSD(T)": 143.0}, "agreement": "They agree on its sign, and span 15 kJ/mol, or 10% of ωB97M-V's.", "the_same_in_plane_waves": {"rev-vdW-DF2": 142.2, "r²SCAN+rVV10": 150.8, "optB88-vdW": 138.6, "RPBE": 113.0}, "PBE0-D3(BJ)_entropy_at_298_K_and_1_bar_J_per_mol_K": 154}, "saddle": "In 48 tries the learned potential found no saddle that joins these, which doesn't show that there is none. It has no rate."}, {"reaction": "CH3C(CH2)NCH2 → CH3CCH + CH2NH", "how": "an elimination", "products_less_the_molecule": {"enthalpy_at_298_K_kJ_per_mol": {"ωB97M-V": 144.8, "PBE0-D3(BJ)": 165.7, "r²SCAN-D4": 160.5, "ωB97M(2)": 142.5, "CCSD(T)": 139.6}, "agreement": "They agree on its sign, and span 26 kJ/mol, or 18% of ωB97M-V's.", "the_same_in_plane_waves": {"rev-vdW-DF2": 156.5, "r²SCAN+rVV10": 163.1, "optB88-vdW": 152.4, "RPBE": 127.0}, "PBE0-D3(BJ)_entropy_at_298_K_and_1_bar_J_per_mol_K": 158}, "saddle": "In 48 tries the learned potential found no saddle that joins these, which doesn't show that there is none. It has no rate."}], "these_channels_together": {"conditions": "10 Pa of the vapour in 100 Pa of N2. In ωB97M-V at 300 °C the fastest is CH3C(CH2)NCH2 → CH3CCH2 + CH2N, which has only a ceiling. It's for single molecules, with no oligomer counted.", "fastest_of_them_at_300_°C": {"ωB97M-V": "CH3C(CH2)NCH2 → CH3CCH2 + CH2N", "PBE0-D3(BJ)": "CH3C(CH2)NCH2 → CH3CCH2 + CH2N", "r²SCAN-D4": "CH3C(CH2)NCH2 → CH2CNCH2 + CH3", "ωB97M(2)": "CH3C(CH2)NCH2 → CH3CCH2 + CH2N", "CCSD(T)": "CH3C(CH2)NCH2 → CH3CCH2 + CH2N"}, "log10_of_the_ceiling_on_the_forward_rate_per_s": {"100 °C": {"ωB97M-V": -30.4, "PBE0-D3(BJ)": -29.0, "r²SCAN-D4": -25.1, "ωB97M(2)": -31.3, "CCSD(T)": -30.1}, "200 °C": {"ωB97M-V": -19.8, "PBE0-D3(BJ)": -18.8, "r²SCAN-D4": -15.7, "ωB97M(2)": -20.6, "CCSD(T)": -19.7}, "300 °C": {"ωB97M-V": -13.0, "PBE0-D3(BJ)": -12.1, "r²SCAN-D4": -9.6, "ωB97M(2)": -13.6, "CCSD(T)": -12.9}, "400 °C": {"ωB97M-V": -8.2, "PBE0-D3(BJ)": -7.4, "r²SCAN-D4": -5.3, "ωB97M(2)": -8.7, "CCSD(T)": -8.1}}, "spread_across_methods_in_powers_of_ten": {"100 °C": 6.2, "200 °C": 4.8, "300 °C": 4.0, "400 °C": 3.4}, "°C_at_which_the_ceiling_on_the_forward_rate_reaches_0.01_per_s": {"ωB97M-V": 600, "PBE0-D3(BJ)": 575, "r²SCAN-D4": 510, "ωB97M(2)": 615, "CCSD(T)": 600}, "°C_at_which_CH3C(CH2)NCH2 → CH3CCH2 + CH2N_alone_would_split_1%_of_10_Pa_of_its_reactant_at_equilibrium": {"ωB97M-V": 790, "PBE0-D3(BJ)": 765, "r²SCAN-D4": 700, "ωB97M(2)": "over 800", "CCSD(T)": 785}}, "species": [{"species": "CH3C(CH2)NCH2", "spin_in_ωB97M-V": "singlet", "in_PBE0-D3(BJ)": {"bond_lengths_Å": {"C–H": [1.08, 1.09, 1.1], "C–N": [1.26, 1.4], "C–C": [1.33, 1.49]}, "dipole_moment_D": 1.2, "highest_filled_level_eV": -6.78, "orbital_gap_eV": 5.87, "zero_point_energy_kJ_per_mol": 266.6, "entropy_at_298_K_J_per_mol_K": 316, "atoms_Å": "C 0.000 0.000 0.000; H 0.599 -0.892 0.172; H -1.090 -0.107 -0.029; N 0.578 1.109 -0.158; C -0.189 2.269 -0.322; C -1.092 2.653 0.580; H -1.620 3.590 0.470; H -1.277 2.066 1.471; C 0.175 3.062 -1.533; H 0.007 2.475 -2.440; H -0.409 3.978 -1.594; H 1.238 3.314 -1.509"}}, {"species": "CH3CCH2", "spin_in_ωB97M-V": "doublet", "in_PBE0-D3(BJ)": {"bond_lengths_Å": {"C–H": [1.08, 1.09, 1.1], "C–C": [1.3, 1.46]}, "atoms_Å": "C 0.000 0.000 0.000; H 0.331 1.017 -0.225; H -1.011 -0.106 0.380; C 0.788 -1.023 -0.183; C 2.136 -1.336 -0.645; H 2.715 -1.835 0.136; H 2.113 -2.001 -1.511; H 2.674 -0.422 -0.933"}}, {"species": "CH2N", "spin_in_ωB97M-V": "doublet", "in_PBE0-D3(BJ)": {"bond_lengths_Å": {"C–H": [1.1], "C–N": [1.24]}, "atoms_Å": "C 0.000 0.000 0.000; H -0.014 0.587 0.927; H -0.360 -1.035 0.055; N 0.405 0.485 -1.063"}}, {"species": "CH2CNCH2", "spin_in_ωB97M-V": "doublet", "in_PBE0-D3(BJ)": {"bond_lengths_Å": {"C–H": [1.08, 1.09], "C–C": [1.3], "C–N": [1.24, 1.34]}, "atoms_Å": "C 0.000 0.000 0.000; H -0.118 1.021 -0.344; H -0.661 -0.363 0.778; C 0.920 -0.771 -0.505; N 1.730 -1.533 -1.052; C 3.004 -1.743 -0.695; H 3.583 -2.444 -1.280; H 3.450 -1.230 0.152"}}, {"species": "CH3", "spin_in_ωB97M-V": "doublet", "in_PBE0-D3(BJ)": {"bond_lengths_Å": {"C–H": [1.08]}, "atoms_Å": "C 0.000 0.000 0.000; H 0.208 0.568 0.894; H -0.318 -1.029 0.076; H 0.110 0.460 -0.970"}}, {"species": "CH2CCH2", "spin_in_ωB97M-V": "singlet", "in_PBE0-D3(BJ)": {"bond_lengths_Å": {"C–H": [1.08], "C–C": [1.3]}, "atoms_Å": "C 0.000 0.000 0.000; H -0.101 0.753 0.773; H -0.840 -0.154 -0.668; C 1.090 -0.696 -0.121; C 2.181 -1.391 -0.241; H 2.994 -1.053 -0.872; H 2.307 -2.331 0.285"}}, {"species": "CH2NH", "spin_in_ωB97M-V": "singlet", "in_PBE0-D3(BJ)": {"bond_lengths_Å": {"C–H": [1.09], "C–N": [1.26], "N–H": [1.02]}, "atoms_Å": "C 0.000 0.000 0.000; H 0.101 -1.061 0.230; H -1.002 0.346 -0.276; N 1.021 0.737 0.068; H 0.791 1.702 -0.169"}}, {"species": "CH3CCH", "spin_in_ωB97M-V": "singlet", "in_PBE0-D3(BJ)": {"bond_lengths_Å": {"C–H": [1.06, 1.09], "C–C": [1.2, 1.45]}, "atoms_Å": "C 0.000 0.000 0.000; H -0.689 0.793 0.166; C 0.777 -0.894 -0.187; C 1.716 -1.974 -0.413; H 1.793 -2.207 -1.477; H 1.401 -2.880 0.109; H 2.712 -1.706 -0.054"}}], "relaxed_again_in_plane_waves": {"method": "From the same search, relaxed in rev-vdW-DF2 with the spin held, and with vibrations by finite differences. Its entropy is harmonic, at 1 bar, with softer modes raised to 50 cm⁻¹.", "species": [{"species": "CH3C(CH2)NCH2", "in_rev-vdW-DF2": {"spin": "singlet", "entropy_at_298_K_J_per_mol_K": 313, "wavenumbers_cm⁻¹_(imaginary_as_negative)": "140 174 279 381 431 555 689 770 815 834 938 992 1014 1034 1176 1246 1355 1385 1422 1439 1448 1620 1655 2913 2943 2995 3043 3049 3064 3152"}}]}, "notes_on_the_results": {"doubts": ["The total lacks CH3C(CH2)NCH2 → CH2CCH2 + CH2NH, which has no rate but may be faster.", "The total lacks CH3C(CH2)NCH2 → CH3CCH + CH2NH, which has no rate but may be faster."]}, "run_times": ["search over shapes, conformers and spins, with the learned potential OrbMol-v2, 8 runs (4 to 12 atoms): 12 to 52 s each on 4 vCPUs (AMD EPYC, Intel Xeon).", "rev-vdW-DF2 relaxations and vibrations in plane waves, in the DFT code (12 atoms): 4,404 s on 8 vCPUs (Intel Xeon).", "single points in four functionals in plane waves, in the DFT code, 9 runs (4 to 12 atoms): 67 to 601 s each on 8 vCPUs (AMD EPYC, Intel Xeon).", "PBE0-D3(BJ) relaxations and vibrations, in the DFT code, 8 runs (4 to 12 atoms): 8 to 153 s each on 4 vCPUs (AMD EPYC, Intel Xeon).", "single points in four functionals, with PBE0's charges and bond orders, in the DFT code, 8 runs (4 to 12 atoms): 8 to 145 s each on 4 vCPUs (AMD EPYC, Intel Xeon).", "survey of the ways to fall apart, with the learned potential OrbMol-v2 (12 atoms): 34 s on 4 vCPUs (AMD EPYC).", "CCSD(T) in a triple-zeta basis, and MP2 in a quadruple-zeta one, in the DFT code, 3 runs (8 to 12 atoms): 22 to 190 s each on 8 vCPUs (AMD EPYC, Intel Xeon).", "CCSD(T) in a triple-zeta basis, and MP2 in a quadruple-zeta one, in the DFT code, 5 runs (4 to 7 atoms): 4 to 13 s each on 4 vCPUs (AMD EPYC).", "search for a saddle point, with the learned potential OrbMol-v2, 2 runs (12 atoms): 295 to 307 s each on 4 vCPUs (AMD EPYC)."]}